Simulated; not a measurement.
{"formula": "SrNiIr2Ga4", "space_group": "R-3m", "property": "Bader charges", "method": {"name": "r²SCAN, with Bader's analysis of the density", "program": "our DFT code", "known_error": "In our tests on over 100 crystals, our DFT code's and VASP's mean charges of an element differed by 0.01 e in the median, and by about 0.3 e at most, in perchlorates, where our DFT code's match a calculation with all the electrons."}, "notes": ["Sites are numbered by element in the order of the structure's list, and are given only where an element's atoms differ by 0.05 e or more.", "A Bader charge is not an oxidation state: in a salt it's usually smaller, and in an alloy it also counts how the atoms share the space.", "Our own script averages the atoms' charges, and gives any maximum of the density on a bond between two like atoms of a non-metal or metalloid to those atoms.", "Electrons between the atoms, as in an electride, count as an atom's unless the density has a maximum there.", "The values leave out spin–orbit coupling."], "values": {"mean_charges_e": {"Sr": 1.36, "Ni": -0.04, "Ir": -1.37, "Ga": 0.35}, "charges_of_unlike_sites_e": {"Ga1": 0.66, "Ga2": 0.04}, "mean_basin_volumes_Å3": {"Sr": 20.0, "Ni": 11.4, "Ir": 23.6, "Ga": 15.3}}, "structure": {"cell": {"a": 4.2, "c": 27.467}, "sites": [["Sr", "3a", 0, 0, 0], ["Ni", "3b", 0, 0, 0.5], ["Ir", "6c", 0, 0, 0.2272], ["Ga", "6c", 0, 0, 0.1345], ["Ga", "6c", 0, 0, 0.409]], "relaxed_in": "r²SCAN", "starting_structure": "a calculated one from the Alexandria database"}, "ground_state": {"method": "r²SCAN", "program": "our DFT code", "energy_above_hull_meV_per_atom": 72, "magnetic_order": "none"}, "run_times": {"this_property": ["Our DFT code, r²SCAN single point with Bader charges (8 atoms, 722 k-points): 34 s on 4 vCPUs (Intel Xeon)."]}}